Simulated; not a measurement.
{"formula": "LiNbO3", "space_group": "P2_1/c", "property": "electric field gradients and quadrupole couplings", "method": {"name": "r²SCAN", "program": "dft", "known_error": "In our tests on 74 crystals, 83 quadrupole couplings of various elements lay typically 10% from the measured ones, and within 25% four times in five, though small ones can be far off."}, "notes": ["The gradients are for atoms at rest. Vzz is the tensor's principal value of largest size. A coupling is the size of eQVzz/h, for the isotope's tabulated quadrupole moment Q (Stone, IAEA, INDC(NDS)-0833, 2021). A site's number counts its element's sites in the structure's order.", "The remaining notes are on the crystal's structure and ground state.", "A real form can lie above another if it is made at high pressure or temperature. DFT can also misrank two forms, as r²SCAN puts rutile above anatase, and hcp Co above bcc.", "In a wide-gap oxide of Ti, V, Nb, Ta, Mo or W, the gap in r²SCAN is typically 0 to 15% below the measured edge of absorption, by our tests."], "caution": "Some of these results are doubtful; see the notes after them.", "values": {"sites": {"Li1": {"Vzz_1e21_V_per_m2": 0.104, "asymmetry": 0.71, "isotope": "7Li", "quadrupole_coupling_size_MHz": 0.101, "highest_NQR_line_MHz": 0.054}, "Li2": {"Vzz_1e21_V_per_m2": 0.136, "asymmetry": 0.99, "isotope": "7Li", "quadrupole_coupling_size_MHz": 0.132, "highest_NQR_line_MHz": 0.076}, "Nb1": {"Vzz_1e21_V_per_m2": -8.18, "asymmetry": 0.89, "Vzz_axis": "at 45° to its shortest bond (to O)", "isotope": "93Nb", "quadrupole_coupling_size_MHz": 63.3, "highest_NQR_line_MHz": 9.83}, "Nb2": {"Vzz_1e21_V_per_m2": 5.09, "asymmetry": 0.91, "Vzz_axis": "at 53° to its shortest bond (to O)", "isotope": "93Nb", "quadrupole_coupling_size_MHz": 39.4, "highest_NQR_line_MHz": 6.1}, "O1": {"Vzz_1e21_V_per_m2": -2.1, "asymmetry": 0.52, "isotope": "17O", "quadrupole_coupling_size_MHz": 1.3, "highest_NQR_line_MHz": 0.372}, "O2": {"Vzz_1e21_V_per_m2": 0.8, "asymmetry": 0.65, "isotope": "17O", "quadrupole_coupling_size_MHz": 0.495, "highest_NQR_line_MHz": 0.139}, "O3": {"Vzz_1e21_V_per_m2": 0.99, "asymmetry": 0.58, "isotope": "17O", "quadrupole_coupling_size_MHz": 0.615, "highest_NQR_line_MHz": 0.174}, "O4": {"Vzz_1e21_V_per_m2": 3.38, "asymmetry": 0.24, "isotope": "17O", "quadrupole_coupling_size_MHz": 2.09, "highest_NQR_line_MHz": 0.621}, "O5": {"Vzz_1e21_V_per_m2": 1.6, "asymmetry": 0.3, "isotope": "17O", "quadrupole_coupling_size_MHz": 0.992, "highest_NQR_line_MHz": 0.293}, "O6": {"Vzz_1e21_V_per_m2": -0.89, "asymmetry": 0.84, "isotope": "17O", "quadrupole_coupling_size_MHz": 0.553, "highest_NQR_line_MHz": 0.15}}}, "structure": {"cell": {"a": 6.2, "b": 8.199, "c": 9.443, "beta": 90.13}, "sites": [["Li", "4e", 0.0185, 0.1861, 0.4812], ["Li", "4e", 0.274, 0.1146, 0.731], ["Nb", "4e", 0.2376, 0.0011, 0.2429], ["Nb", "4e", 0.4978, 0.6979, 0.4984], ["O", "4e", 0.0097, 0.0308, 0.6604], ["O", "4e", 0.1984, 0.1592, 0.0977], ["O", "4e", 0.2315, 0.687, 0.6046], ["O", "4e", 0.3184, 0.1932, 0.3656], ["O", "4e", 0.434, 0.6313, 0.8749], ["O", "4e", 0.4372, 0.514, 0.3697]], "relaxed_in": "r²SCAN", "starting_structure": "a calculated one from the Alexandria database"}, "ground_state": {"method": "r²SCAN", "program": "dft", "energy_above_hull_meV_per_atom": 29, "magnetic_order": "none"}, "notes_on_the_results": {"notes": ["By Löwdin's projections, Nb1's d orbitals hold 3.06 electrons, and dxy + dx²−y² − (dxz + dyz)/2 − dz² is −0.11, with z along the axis of Vzz; Nb2's d orbitals hold 3.04 electrons, and dxy + dx²−y² − (dxz + dyz)/2 − dz² is +0.04, with z along the axis of Vzz. These counts move charge from anions to cations, so they compare only between sites with like neighbours, and to about 0.03 electron. A positive imbalance makes Vzz more positive, but uneven p orbitals, which aren't counted, often outweigh it.", "Where the asymmetry is near 1, Vzz's sign and axis say little.", "The remaining notes are on the crystal's structure and ground state.", "The crystal lies 29 meV per atom above another structure of this formula, a measured one (COD 2101175) in space group R3c."]}, "run_times": {"this_property": ["r²SCAN single point with electric field gradients (40 atoms, 72 k-points): 18 s on 16 vCPUs (AMD EPYC).", "r²SCAN single point (40 atoms, 72 k-points): 22 s on 16 vCPUs (AMD EPYC).", "Together these used 11 vCPU-minutes."]}}